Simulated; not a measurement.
{"property": "adsorption energy", "adsorbate": "aniline", "adsorbate_name": "aniline", "adsorbate_formula": "C6H7N", "surface": "bare NiAl(110)", "series": ["Adsorption of ammonia and the primary amines, RNH2, on bare NiAl(110), changing the group R", "Adsorption of substituted benzenes on bare NiAl(110), changing the substituent", "Adsorption of aniline on bare silicides and aluminides, changing the compound"], "definition": "The energy of the slab with one adsorbate, less those of the relaxed clean slab and the free adsorbate, so that a negative one means binding. It has no zero-point, thermal or spin–orbit term.", "method": "Plane-wave PAW DFT, with a dipole correction and Gaussian smearing of 0.2 eV, extrapolated to none. r²SCAN+rVV10 relaxed the slabs at a cutoff of 570 eV with a shifted 2×2 mesh, and their energies are single points with a Γ-centred 3×3 mesh. rev-vdW-DF2 and vdW-DF2 each relaxed the lowest structure and its references again, with no search of its own (so a looser form may be lower in it) and with the slab scaled to its own lattice, at 510 eV (570 for vdW-DF2). The free adsorbate is in a box, at Γ with 0.01 eV of smearing, relaxed from a conformer that the learned potential OrbMol chose. The DFT code's cutoffs are the middle of a smooth edge, and its single points have its search for lower electronic states. The slab's runs have no spin.", "slab": "The slab was cut from the bulk crystal, with 4 atomic layers. The lowest 2 are held at the bulk's places. Its cell has 32 Ni and 32 Al, and one adsorbate on one side, which is 1.08 per nm².", "search": "The learned potential PET-MAD with D3 and another learned potential proposed poses from 240 starts and 64 further moves. DFT took a few steps in 10 trials, and went on to relax 4. The search was for the whole molecule, and didn't look for its reactions, whose products may lie much lower. Starts were put in contact, so a barrier may lie between the gas and a structure here.", "known_errors": "Against 16 measured energies of NH₃ and small organic molecules on Cu, Ag, Au and Pt, r²SCAN+rVV10 failed our check. It missed them by 0.22 eV on average (31% of their mean), always binding too strongly, and changes between like cases by 0.22 eV (42%). The other methods' errors in the energies were 11% in rev-vdW-DF2, 34% in vdW-DF2 and 55% in RPBE (4 cases). Against the RPA on its own structures, on Cu, Ru, Mo and TiN, r²SCAN+rVV10 bound molecules more strongly by 0.42 eV on average (44%, in 38 cases), and atoms and radicals by 0.45 eV (12%, in 17). rev-vdW-DF2 did so by 21% and 13%. In 70 random cases, two searches that were at least as thorough as this one differed by over 0.05 eV in five (by up to 1.2 eV, or about 50%), and in a sixth only one of them found a minimum with the molecule whole. So a lower structure is missed in a few per cent or more. In 25 cases, 1.3 to 2 times the area moved the energy by 0.02 eV on average (1%), and 0.19 at most. On ten metallic faces two more held layers moved CO's and O's energies by 0.06 eV on average (2%), and by 0.13 at most.", "adsorption_energy_eV": {"r²SCAN+rVV10": -1.1, "rev-vdW-DF2": -1.0, "vdW-DF2": -0.72}, "agreement": "The 3 functionals agree on the sign. They span 0.38 eV, or 35% of r²SCAN+rVV10's value.", "log10_of_the_desorption_rate_per_s": {"about": "Only an estimate, which takes the binding energy for the barrier. Its prefactor of 1e16 per second is assumed, and could be off by two or three powers of ten. Each 0.1 eV of error in the energy is about another, and r²SCAN+rVV10 mostly binds too strongly, so the true rate is probably higher, and may lie outside the range. A reaction may come first.", "150 °C": {"r²SCAN+rVV10": 3, "range_over_the_functionals": [3, 7]}, "300 °C": {"r²SCAN+rVV10": 6, "range_over_the_functionals": [6, 10]}}, "in_r²SCAN+rVV10": {"geometry": {"about": "A bond here is a distance within 0.4 Å of the sum of two covalent radii, or 0.3 Å with H.", "binding": "Its N is bonded to 1 Al of the surface.", "bonds_to_the_surface": {"adsorbate N (which had bonds to 1 C and 2 H) to surface Al": {"ang": [2.16], "bond_index_ICOBI": [0.34]}}, "height_of_its_lowest_N_over_the_outermost_Al_and_Ni_ang": 2.42, "its_most_changed_bonds_free_and_adsorbed_ang": {"C–N": [[1.39, 1.433]], "N–H": [[1.007, 1.017], [1.007, 1.017]]}, "angles_free_and_adsorbed_deg": {"at its bonded N": [[112.3, 115.4, 115.4], [108.7, 112.1, 112.6]]}, "largest_move_in_the_slab_but_for_H_ang": {"Al": 0.16}, "shortest_distance_to_its_periodic_images_ang": 4.88}, "parts_of_the_energy_eV": {"straining_the_slab": 0.07, "straining_the_adsorbate": 0.04, "between_its_periodic_images_without_the_slab": 0.0, "joining_the_two_in_those_shapes": -1.21}, "rVV10's_term_within_the_whole_eV": -0.43, "bader_charges_e": {"net_on_the_adsorbate's_atoms": -0.07, "at_its_closest_bonds_before_and_after": {"adsorbate N (which had bonds to 1 C and 2 H)": [-1.15, -1.28], "surface Al": [1.51, 1.79]}}, "dipole_of_the_free_adsorbate_debye": 1.7, "work_function_clean_and_covered_eV": [4.87, 3.75], "other_relaxed_structures": [{"binding": "Its N is bonded to 1 Al of the surface.", "closest_bonds": ["adsorbate N (which had bonds to 1 C and 2 H) to surface Al, 2.15 Å"], "energy_from_the_same_zero_eV": -1.07}, {"binding": "No atom of it is within bonding distance of the surface, and it has no ordinary hydrogen bond.", "energy_from_the_same_zero_eV": -0.77}], "structure": {"about": "In Å, from the slab's nearest atom, with z along the outward normal.", "cell_ang": [[11.43, 0.0, 0.0], [-5.715, 8.082, 0.0], [0.0, 0.0, 27.0]], "adsorbate": ["N -0.03 -0.03 2.16", "C 1.16 0.48 2.77", "C 1.26 1.85 3.03", "C 2.47 2.37 3.49", "C 3.57 1.54 3.67", "C 3.46 0.18 3.41", "C 2.25 -0.36 2.96", "H -0.85 0.51 2.41", "H -0.20 -1.01 2.39", "H 0.41 2.49 2.86", "H 2.55 3.43 3.68", "H 4.51 1.95 4.01", "H 4.31 -0.48 3.54", "H 2.17 -1.41 2.73"], "nearest_atoms_of_the_slab": ["Al 0.00 0.00 0.00", "Ni -1.44 -2.02 -0.37", "Ni -1.44 2.02 -0.37", "Al 2.88 0.00 -0.19", "Ni 1.44 -2.02 -0.38", "Al -2.87 0.00 -0.19", "Ni 1.44 2.02 -0.37", "Al -0.01 4.04 -0.18", "Ni 4.29 -2.02 -0.36", "Al 2.86 4.04 -0.17"]}}, "as_the_other_functionals_relaxed_it": {"rev-vdW-DF2": {"lattice_longer_by_percent": 0.8, "bond_from_its_N_to_Al_ang": 2.19}, "vdW-DF2": {"lattice_longer_by_percent": 2.8, "bond_from_its_N_to_Al_ang": 2.28}}, "orbital_levels_from_the_vacuum_eV": {"about": "An empty level within 1.2 eV of the vacuum is left out.", "r²SCAN+rVV10": {"free_adsorbate": {"highest_filled": -5.13}}}, "runs_below": "They are those on the slab with its adsorbate, and any that ran out of memory. The references' had like inputs, and are left out with their warnings. The first steps were stopped after six on purpose, which the DFT code can call a failure.", "run_times": ["relaxations with a learned potential, and not DFT (78 atoms): 23 s on one shared H100.", "search for poses with the learned potential PET-MAD-S 1.6.0 and D3 (78 atoms): 749 s on 16 vCPUs (Intel Xeon).", "r²SCAN+rVV10 first steps from several poses in the DFT code, 3 runs (78 atoms): 381 to 678 s each on 8 vCPUs (AMD EPYC).", "r²SCAN+rVV10 relaxation, 4 runs (78 atoms): 174 to 669 s each on 8 vCPUs (AMD EPYC, Intel Xeon).", "r²SCAN+rVV10 single point, 3 runs (78 atoms): 202 to 604 s each on 8 vCPUs (AMD EPYC, Intel Xeon).", "rev-vdW-DF2 relaxation (78 atoms): 448 s on 8 vCPUs (Intel Xeon).", "rev-vdW-DF2 single point (78 atoms): 57 s on 8 vCPUs (AMD EPYC).", "vdW-DF2 relaxation (78 atoms): 555 s on 8 vCPUs (AMD EPYC).", "vdW-DF2 single point (78 atoms): 94 s on 8 vCPUs (Intel Xeon)."]}